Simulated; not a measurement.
{"formula": "CuAuO2", "space_group": "R-3m", "property": "Bader charges", "method": {"name": "r²SCAN, with Bader's analysis of the density", "program": "our DFT code", "known_error": "In our tests on over 100 crystals, our DFT code's and VASP's mean charges of an element differed by 0.01 e in the median, and by about 0.3 e at most, in perchlorates, where our DFT code's match a calculation with all the electrons."}, "notes": ["A Bader charge is not an oxidation state: in a salt it's usually smaller, and in an alloy it also counts how the atoms share the space.", "Our own script averages the atoms' charges, and gives any maximum of the density on a bond between two like atoms of a non-metal or metalloid to those atoms.", "Electrons between the atoms, as in an electride, count as an atom's unless the density has a maximum there.", "The values leave out spin–orbit coupling.", "The remaining notes are on the crystal's structure and ground state.", "Without a U, r²SCAN can turn an insulating oxide or halide with moments into a metal.", "r²SCAN can give a metal moments that are too large, or that the real one lacks, and can choose the wrong order."], "caution": "The crystal's structure or ground state is in some doubt; see the notes after the results.", "structure": {"cell": {"a": 2.987, "c": 18.194}, "sites": [["Cu", "3a", 0, 0, 0], ["Au", "3b", 0, 0, 0.5], ["O", "6c", 0, 0, 0.3889]], "relaxed_in": "r²SCAN", "starting_structure": "a calculated one from the Alexandria database"}, "values": {"mean_charges_e": {"Cu": 1.39, "Au": 0.55, "O": -0.97}, "mean_basin_volumes_Å3": {"Cu": 7.8, "Au": 18.2, "O": 10.4}}, "ground_state": {"method": "r²SCAN", "program": "our DFT code", "energy_above_hull_meV_per_atom": 0, "magnetic_order": "antiferromagnetic", "kind_of_order_is_decided_in_this_method": false}, "notes_on_the_results": {"notes": ["The remaining notes are on the crystal's structure and ground state.", "The magnetic order is undecided, since the lowest states are too close to rank with confidence.", "A non-collinear magnetic order, of which none was calculated, is likely to be lower.", "In its magnetic order, a distortion strains the crystal by up to 0.2%, which is averaged out in the structure that is given."]}, "run_times": {"this_property": ["Our DFT code, r²SCAN single point with Bader charges (16 atoms, 1,568 k-points, spin-polarised): 2.3 min on 16 vCPUs (AMD EPYC)."]}}